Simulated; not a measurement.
{"formula": "Mo2Cr3B2", "space_group": "C2/m", "property": "orbital make-up of the electronic states", "method": {"name": "r²SCAN, with Löwdin's projections of the states", "program": "our DFT code", "known_error": "In our tests on 61 crystals, our DFT code and VASP agreed within 0.05 eV on a centre and 1 point on a share nine times in ten, but another choice of orbitals often changes a share by 10 to 60% of itself, and typically moves a centre by 0.1 eV, or by 0.3 for an early metal's d and 0.7 for a metal's p."}, "notes": ["Our DFT code projects the states on free atoms' orbitals, made orthogonal by Löwdin's method, and our own script averages over energy, so counts and shares are approximate.", "A shell's centre is the mean energy of the middle 80% of its filled states, over all its element's atoms, and its marks are the means around their 10% and 90% points. Its count includes its share of the bonds, so a formally empty shell has one too.", "Energies are from the Fermi level, and states are counted down to −17 eV. A shell may have gaps between its marks, so its centre is a mean and needn't be a level. Weight in a distant band can pull a mark far out, and the centre too.", "Densities of states are of both spins, and are converged to about 5%, except beside narrow peaks and in dips. Those at the Fermi level are averaged over about 0.1 eV, so beside a steep edge they take in its tail.", "The rest of the states lies in shells that aren't named, such as most elements' outer s, or in no orbital, as between the atoms. Most metals' empty p shells aren't projected on, so their neighbours' counts and shares take in part of that weight.", "The remaining notes are on the crystal's structure and ground state.", "r²SCAN puts the magnetic metals Cr, Fe and Co too low in energy beside many of their compounds, so one that has been made can seem unstable, most of all where that element is among its competing phases.", "r²SCAN can give a metal moments that are too large, or that the real one lacks, and can choose the wrong order."], "structure": {"cell": {"a": 8.669, "b": 3.049, "c": 5.861, "beta": 97.54}, "sites": [["Mo", "4i", 0.3667, 0, 0.6371], ["Cr", "2a", 0, 0, 0], ["Cr", "4i", 0.32, 0, 0.1434], ["B", "4i", 0.071, 0, 0.6303]], "relaxed_in": "r²SCAN", "starting_structure": "a calculated one from the Alexandria database"}, "values": {"filled_shells": {"Mo 4d": {"electrons_per_atom": 5.1, "centre_eV": -3.28, "lower_mark_eV": -6.6, "upper_mark_eV": -0.9}, "Cr 3d": {"electrons_per_atom": 5.1, "centre_eV": -2.61, "lower_mark_eV": -4.7, "upper_mark_eV": -0.9}, "B 2p": {"electrons_per_atom": 2.5, "centre_eV": -4.59, "lower_mark_eV": -7.7, "upper_mark_eV": -2.1}}, "states_at_the_fermi_level_per_eV_per_atom": 0.49, "mean_states_per_eV_per_atom_in_ranges_from_the_fermi_level": {"−1.5 to 0 eV": 0.49, "−0.3 to 0 eV": 0.5, "0 to 0.3 eV": 0.5, "0 to 1.5 eV": 0.89}, "shares_at_the_fermi_level_percent": {"Cr 3d": 60, "Mo 4d": 34, "B 2p": 3, "the rest": 3}, "states_at_the_fermi_level_per_eV_per_atom_of_its_element": {"Mo 4d": 0.59, "Cr 3d": 0.68, "B 2p": 0.057}}, "ground_state": {"method": "r²SCAN", "program": "our DFT code", "energy_above_hull_meV_per_atom": 74, "magnetic_order": "antiferromagnetic"}, "notes_on_the_results": {"notes": ["Within 1.5 eV of the Fermi level the density of states, per eV and atom and averaged over about 0.1 eV, is highest (1.19) at +1.35 eV. Within 1.5 eV of the Fermi level it is lowest (0.26) at −0.70 eV."]}, "run_times": {"this_property": ["Our DFT code, r²SCAN single point with density of states (14 atoms, 288 k-points, 2,016-point k-mesh for the density of states, spin-polarised): 70 s on 16 vCPUs (AMD EPYC)."]}}